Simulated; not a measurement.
{"series": "ZrO2 with 1 La on cation sites, 1 X on cation sites and 1 anion vacancy, in a cell of 32 formula units, stress-free", "what_changes": "the element X", "about": "These values are gathered from the members' own records, and the series may have further members that aren't given here. A pair of members is compared in the methods that have both. The methods disagree on it if two put it in opposite orders, each by more than any stated margin, and it's otherwise too close to tell if one is within that margin. Signs are counted likewise. A percentage is null where the mean size is within the margin. Agreement between methods doesn't show that they're right.", "quantities": [{"quantity": "the monoclinic (P2₁/c) phase's energy over the polar phase's, in meV per formula unit", "methods_and_checks": ["DFT, from structures that the learned potential PET-MAD proposed. Each semilocal functional has its own relaxations, and any other method is a single point on those of r²SCAN+rVV10. The nearest checks against measurements follow, for r²SCAN+rVV10. The tetragonal phase's energy over the monoclinic's at 0 K, against the heats of that change in hot HfO2 and ZrO2: 28% too high on 2 values (mark 30%); the change is 98% off. This missed our marks. Whether the dopants with which one lab found a high remanent polarisation (Y, La, Sr, Ba, Nd, Sm and Er) favour polar over monoclinic HfO2, at 6.25%, more than those with a low one (Al, Ga, In, Mg, Co and Ni): 42 of 42 pairs go the right way. This met our marks. The order within either group wasn't tested. Which way HfO2's phases move with more Y, Sr, Ba, Mg or Ce, against experiment: 5 of 6 go the right way. This met our marks. The wrong one is Mg's."], "members": [{"member": "Al", "r²SCAN+rVV10": -18.1, "r²SCAN": -35.0, "PBEsol": -36.5, "LDA": -22.3, "HSE06": -49.7}, {"member": "Y", "r²SCAN+rVV10": -16.8, "r²SCAN": -32.7, "PBEsol": -34.4, "LDA": -20.6, "HSE06": -44.6}, {"member": "Gd", "r²SCAN+rVV10": -15.4, "r²SCAN": -31.2, "PBEsol": -33.0, "LDA": -19.2, "HSE06": -43.0}, {"member": "Ga", "r²SCAN+rVV10": -16.3, "r²SCAN": -33.3, "PBEsol": -34.2, "LDA": -19.9, "HSE06": -47.2}, {"member": "Sc", "r²SCAN+rVV10": -21.1, "r²SCAN": -37.0, "PBEsol": -38.4, "LDA": -24.9, "HSE06": -48.9}], "agreement": {"margin": 2.0, "all methods": {"on_each_member's_sign": {"agree": 5, "disagree": 0}, "on_each_pair's_order": {"agree": 3, "disagree": 0, "too_close_to_tell": 7}}, "r²SCAN against r²SCAN+rVV10": {"on_each_member's_sign": {"agree": 5, "disagree": 0}, "on_each_pair's_order": {"agree": 4, "disagree": 0, "too_close_to_tell": 6}, "mean_difference": -16.3, "mean_absolute_difference_as_percent_of_the_mean_size": 92.9, "mean_absolute_difference_in_changes_between_members_as_percent_of_their_mean_size": 25.8}, "PBEsol against r²SCAN+rVV10": {"on_each_member's_sign": {"agree": 5, "disagree": 0}, "on_each_pair's_order": {"agree": 4, "disagree": 0, "too_close_to_tell": 6}, "mean_difference": -17.8, "mean_absolute_difference_as_percent_of_the_mean_size": 101.3, "mean_absolute_difference_in_changes_between_members_as_percent_of_their_mean_size": 18.9}, "LDA against r²SCAN+rVV10": {"on_each_member's_sign": {"agree": 5, "disagree": 0}, "on_each_pair's_order": {"agree": 5, "disagree": 0, "too_close_to_tell": 5}, "mean_difference": -3.84, "mean_absolute_difference_as_percent_of_the_mean_size": 21.9, "mean_absolute_difference_in_changes_between_members_as_percent_of_their_mean_size": 9.1}, "HSE06 against r²SCAN+rVV10": {"on_each_member's_sign": {"agree": 5, "disagree": 0}, "on_each_pair's_order": {"agree": 3, "disagree": 0, "too_close_to_tell": 7}, "mean_difference": -29.1, "mean_absolute_difference_as_percent_of_the_mean_size": 166.1, "mean_absolute_difference_in_changes_between_members_as_percent_of_their_mean_size": 84.1}}}, {"quantity": "the tetragonal (P4₂/nmc) phase's energy over the polar phase's, in meV per formula unit", "methods_and_checks": ["DFT, from structures that the learned potential PET-MAD proposed. Each semilocal functional has its own relaxations, and any other method is a single point on those of r²SCAN+rVV10. The nearest checks against measurements follow, for r²SCAN+rVV10. The tetragonal phase's energy over the monoclinic's at 0 K, against the heats of that change in hot HfO2 and ZrO2: 28% too high on 2 values (mark 30%); the change is 98% off. This missed our marks. Whether the dopants with which one lab found a high remanent polarisation (Y, La, Sr, Ba, Nd, Sm and Er) favour polar over monoclinic HfO2, at 6.25%, more than those with a low one (Al, Ga, In, Mg, Co and Ni): 42 of 42 pairs go the right way. This met our marks. The order within either group wasn't tested. Which way HfO2's phases move with more Y, Sr, Ba, Mg or Ce, against experiment: 5 of 6 go the right way. This met our marks. The wrong one is Mg's."], "members": [{"member": "Al", "r²SCAN+rVV10": -12.4, "r²SCAN": -11.5, "PBEsol": -12.8, "LDA": -27.1, "HSE06": -13.3}, {"member": "Y", "r²SCAN+rVV10": 2.9, "r²SCAN": 6.8, "PBEsol": 1.9, "LDA": -14.6, "HSE06": 5.9}, {"member": "Gd", "r²SCAN+rVV10": 0.7, "r²SCAN": 4.5, "PBEsol": 0.0, "LDA": -16.4, "HSE06": 3.3}, {"member": "Ga", "r²SCAN+rVV10": -10.9, "r²SCAN": -9.1, "PBEsol": -12.1, "LDA": -27.5, "HSE06": -11.1}, {"member": "Sc", "r²SCAN+rVV10": 7.3, "r²SCAN": 9.9, "PBEsol": 4.8, "LDA": -11.1, "HSE06": 9.2}], "agreement": {"margin": 2.0, "all methods": {"on_each_member's_sign": {"agree": 2, "disagree": 3}, "on_each_pair's_order": {"agree": 8, "disagree": 0, "too_close_to_tell": 2}}, "r²SCAN against r²SCAN+rVV10": {"on_each_member's_sign": {"agree": 4, "disagree": 0, "too_close_to_tell": 1}, "on_each_pair's_order": {"agree": 9, "disagree": 0, "too_close_to_tell": 1}, "mean_difference": 2.6, "mean_absolute_difference_as_percent_of_the_mean_size": 38.0, "mean_absolute_difference_in_changes_between_members_as_percent_of_their_mean_size": 15.0}, "PBEsol against r²SCAN+rVV10": {"on_each_member's_sign": {"agree": 3, "disagree": 0, "too_close_to_tell": 2}, "on_each_pair's_order": {"agree": 8, "disagree": 0, "too_close_to_tell": 2}, "mean_difference": -1.16, "mean_absolute_difference_as_percent_of_the_mean_size": 17.0, "mean_absolute_difference_in_changes_between_members_as_percent_of_their_mean_size": 8.8}, "LDA against r²SCAN+rVV10": {"on_each_member's_sign": {"agree": 2, "disagree": 2, "too_close_to_tell": 1}, "on_each_pair's_order": {"agree": 8, "disagree": 0, "too_close_to_tell": 2}, "mean_difference": -16.9, "mean_absolute_difference_as_percent_of_the_mean_size": 246.5, "mean_absolute_difference_in_changes_between_members_as_percent_of_their_mean_size": 15.6}, "HSE06 against r²SCAN+rVV10": {"on_each_member's_sign": {"agree": 4, "disagree": 0, "too_close_to_tell": 1}, "on_each_pair's_order": {"agree": 9, "disagree": 0, "too_close_to_tell": 1}, "mean_difference": 1.28, "mean_absolute_difference_as_percent_of_the_mean_size": 25.1, "mean_absolute_difference_in_changes_between_members_as_percent_of_their_mean_size": 19.9}}}, {"quantity": "the polar phase's gap, in eV", "methods_and_checks": ["DFT, from structures that the learned potential PET-MAD proposed. Each semilocal functional has its own relaxations, and any other method is a single point on those of r²SCAN+rVV10. The gap counts a defect's level. The nearest checks against measurements follow. The HSE06 gap, against a film of Hf0.5Zr0.5O2: 6% too high on 1 value (mark 10%). This met our marks."], "members": [{"member": "Al", "r²SCAN+rVV10": 3.9, "r²SCAN": 3.91, "PBEsol": 3.43, "LDA": 3.43, "HSE06": 4.98}, {"member": "Y", "r²SCAN+rVV10": 3.81, "r²SCAN": 3.84, "PBEsol": 3.36, "LDA": 3.34, "HSE06": 4.86}, {"member": "Gd", "r²SCAN+rVV10": 3.8, "r²SCAN": 3.83, "PBEsol": 3.36, "LDA": 3.34, "HSE06": 4.86}, {"member": "Ga", "r²SCAN+rVV10": 3.93, "r²SCAN": 3.94, "PBEsol": 3.45, "LDA": 3.45, "HSE06": 5.01}, {"member": "Sc", "r²SCAN+rVV10": 3.8, "r²SCAN": 3.83, "PBEsol": 3.35, "LDA": 3.33, "HSE06": 4.85}], "agreement": {"margin": 0.03, "all methods": {"on_each_member's_sign": {"agree": 5, "disagree": 0}, "on_each_pair's_order": {"agree": 6, "disagree": 0, "too_close_to_tell": 4}}, "r²SCAN against r²SCAN+rVV10": {"on_each_member's_sign": {"agree": 5, "disagree": 0}, "on_each_pair's_order": {"agree": 6, "disagree": 0, "too_close_to_tell": 4}, "mean_difference": 0.022, "mean_absolute_difference_as_percent_of_the_mean_size": 0.6, "mean_absolute_difference_in_changes_between_members_as_percent_of_their_mean_size": 16.7}, "PBEsol against r²SCAN+rVV10": {"on_each_member's_sign": {"agree": 5, "disagree": 0}, "on_each_pair's_order": {"agree": 6, "disagree": 0, "too_close_to_tell": 4}, "mean_difference": -0.458, "mean_absolute_difference_as_percent_of_the_mean_size": 11.9, "mean_absolute_difference_in_changes_between_members_as_percent_of_their_mean_size": 27.8}, "LDA against r²SCAN+rVV10": {"on_each_member's_sign": {"agree": 5, "disagree": 0}, "on_each_pair's_order": {"agree": 6, "disagree": 0, "too_close_to_tell": 4}, "mean_difference": -0.47, "mean_absolute_difference_as_percent_of_the_mean_size": 12.2, "mean_absolute_difference_in_changes_between_members_as_percent_of_their_mean_size": 11.1}, "HSE06 against r²SCAN+rVV10": {"on_each_member's_sign": {"agree": 5, "disagree": 0}, "on_each_pair's_order": {"agree": 6, "disagree": 0, "too_close_to_tell": 4}, "mean_difference": 1.06, "mean_absolute_difference_as_percent_of_the_mean_size": 27.7, "mean_absolute_difference_in_changes_between_members_as_percent_of_their_mean_size": 25.0}}}, {"quantity": "the barrier to uniform reversal by the tetragonal structure, in meV per formula unit", "methods_and_checks": ["DFT, from structures that the learned potential PET-MAD proposed. Each semilocal functional has its own relaxations, and any other method is a single point on those of r²SCAN+rVV10. A barrier is its top over the starting state, so it leaves out the larger climb from any lower structure on the way. Barriers have no measured values. The nearest checks against measurements follow, for r²SCAN+rVV10. The steepest slope of a uniform reversal's energy against its polarisation, on the route where it's least, against the coercive fields along c of (111) HfO2 films with Ce, Y or Zr: 7.7 times as large on 5 values (mark 50%). This missed our marks. Films switch by nuclei and moving walls."], "members": [{"member": "Al", "r²SCAN+rVV10": 27.2, "r²SCAN": 22.8, "PBEsol": 24.0, "LDA": 25.3, "HSE06": 19.3}, {"member": "Y", "r²SCAN+rVV10": 37.6, "r²SCAN": 35.8, "PBEsol": 34.6, "LDA": 33.3, "HSE06": 33.5}, {"member": "Gd", "r²SCAN+rVV10": 37.7, "r²SCAN": 35.9, "PBEsol": 34.7, "LDA": 33.3, "HSE06": 33.4}, {"member": "Ga", "r²SCAN+rVV10": 26.9, "r²SCAN": 22.5, "PBEsol": 23.7, "LDA": 24.9, "HSE06": 19.1}, {"member": "Sc", "r²SCAN+rVV10": 36.0, "r²SCAN": 33.8, "PBEsol": 33.2, "LDA": 31.5, "HSE06": 32.0}], "agreement": {"margin": 2.0, "all methods": {"on_each_member's_sign": {"agree": 5, "disagree": 0}, "on_each_pair's_order": {"agree": 6, "disagree": 0, "too_close_to_tell": 4}}, "r²SCAN against r²SCAN+rVV10": {"on_each_member's_sign": {"agree": 5, "disagree": 0}, "on_each_pair's_order": {"agree": 6, "disagree": 0, "too_close_to_tell": 4}, "mean_difference": -2.92, "mean_absolute_difference_as_percent_of_the_mean_size": 8.8, "mean_absolute_difference_in_changes_between_members_as_percent_of_their_mean_size": 24.4}, "PBEsol against r²SCAN+rVV10": {"on_each_member's_sign": {"agree": 5, "disagree": 0}, "on_each_pair's_order": {"agree": 6, "disagree": 0, "too_close_to_tell": 4}, "mean_difference": -3.04, "mean_absolute_difference_as_percent_of_the_mean_size": 9.2, "mean_absolute_difference_in_changes_between_members_as_percent_of_their_mean_size": 3.1}, "LDA against r²SCAN+rVV10": {"on_each_member's_sign": {"agree": 5, "disagree": 0}, "on_each_pair's_order": {"agree": 6, "disagree": 0, "too_close_to_tell": 4}, "mean_difference": -3.42, "mean_absolute_difference_as_percent_of_the_mean_size": 10.3, "mean_absolute_difference_in_changes_between_members_as_percent_of_their_mean_size": 23.8}, "HSE06 against r²SCAN+rVV10": {"on_each_member's_sign": {"agree": 5, "disagree": 0}, "on_each_pair's_order": {"agree": 6, "disagree": 0, "too_close_to_tell": 4}, "mean_difference": -5.62, "mean_absolute_difference_as_percent_of_the_mean_size": 17.0, "mean_absolute_difference_in_changes_between_members_as_percent_of_their_mean_size": 35.9}}}, {"quantity": "the barrier to uniform reversal across the cation planes, in meV per formula unit", "methods_and_checks": ["DFT, from structures that the learned potential PET-MAD proposed. Each semilocal functional has its own relaxations, and any other method is a single point on those of r²SCAN+rVV10. A barrier is its top over the starting state, so it leaves out the larger climb from any lower structure on the way. Barriers have no measured values. The nearest checks against measurements follow, for r²SCAN+rVV10. The steepest slope of a uniform reversal's energy against its polarisation, on the route where it's least, against the coercive fields along c of (111) HfO2 films with Ce, Y or Zr: 7.7 times as large on 5 values (mark 50%). This missed our marks. Films switch by nuclei and moving walls."], "members": [{"member": "Al", "r²SCAN+rVV10": 121.7, "r²SCAN": 132.2, "PBEsol": 124.0, "LDA": 121.3, "HSE06": 149.3}, {"member": "Y", "r²SCAN+rVV10": 123.8, "r²SCAN": 134.7, "PBEsol": 127.5, "LDA": 125.5, "HSE06": 153.5}, {"member": "Gd", "r²SCAN+rVV10": 121.8, "r²SCAN": 132.7, "PBEsol": 125.4, "LDA": 123.5, "HSE06": 151.0}, {"member": "Ga", "r²SCAN+rVV10": 120.0, "r²SCAN": 130.7, "PBEsol": 123.3, "LDA": 120.7, "HSE06": 148.5}, {"member": "Sc", "r²SCAN+rVV10": 124.5, "r²SCAN": 135.4, "PBEsol": 128.5, "LDA": 126.3, "HSE06": 154.6}], "agreement": {"margin": 2.0, "all methods": {"on_each_member's_sign": {"agree": 5, "disagree": 0}, "on_each_pair's_order": {"agree": 5, "disagree": 0, "too_close_to_tell": 5}}, "r²SCAN against r²SCAN+rVV10": {"on_each_member's_sign": {"agree": 5, "disagree": 0}, "on_each_pair's_order": {"agree": 5, "disagree": 0, "too_close_to_tell": 5}, "mean_difference": 10.8, "mean_absolute_difference_as_percent_of_the_mean_size": 8.8, "mean_absolute_difference_in_changes_between_members_as_percent_of_their_mean_size": 9.0}, "PBEsol against r²SCAN+rVV10": {"on_each_member's_sign": {"agree": 5, "disagree": 0}, "on_each_pair's_order": {"agree": 5, "disagree": 0, "too_close_to_tell": 5}, "mean_difference": 3.38, "mean_absolute_difference_as_percent_of_the_mean_size": 2.8, "mean_absolute_difference_in_changes_between_members_as_percent_of_their_mean_size": 34.2}, "LDA against r²SCAN+rVV10": {"on_each_member's_sign": {"agree": 5, "disagree": 0}, "on_each_pair's_order": {"agree": 5, "disagree": 0, "too_close_to_tell": 5}, "mean_difference": 1.1, "mean_absolute_difference_as_percent_of_the_mean_size": 1.0, "mean_absolute_difference_in_changes_between_members_as_percent_of_their_mean_size": 48.6}, "HSE06 against r²SCAN+rVV10": {"on_each_member's_sign": {"agree": 5, "disagree": 0}, "on_each_pair's_order": {"agree": 5, "disagree": 0, "too_close_to_tell": 5}, "mean_difference": 29.0, "mean_absolute_difference_as_percent_of_the_mean_size": 23.7, "mean_absolute_difference_in_changes_between_members_as_percent_of_their_mean_size": 55.9}}}, {"quantity": "the barrier on the lowest free path found, in meV per formula unit", "methods_and_checks": ["DFT, from structures that the learned potential PET-MAD proposed. Each semilocal functional has its own relaxations, and any other method is a single point on those of r²SCAN+rVV10. A barrier is its top over the starting state, so it leaves out the larger climb from any lower structure on the way. On a free path the rows of atoms needn't reverse in step, so its barrier depends on the cell's size. The main method is r²SCAN+rVV10. The other methods have only the saddle that is highest in the main one. Barriers have no measured values. The nearest checks against measurements follow, for r²SCAN+rVV10. The steepest slope of a uniform reversal's energy against its polarisation, on the route where it's least, against the coercive fields along c of (111) HfO2 films with Ce, Y or Zr: 7.7 times as large on 5 values (mark 50%). This missed our marks. Films switch by nuclei and moving walls."], "members": [{"member": "Al", "note": "Its own record lists a doubt. On the free path HSE06 has only a point at the r²SCAN+rVV10 top, and is much lower there. Its own top may lie elsewhere on that path and be higher.", "r²SCAN+rVV10": 22.5, "r²SCAN": 18.2, "PBEsol": 20.6, "LDA": 23.3, "HSE06": 15.1}, {"member": "Y", "note": "Its own record lists a doubt. In r²SCAN and PBEsol no saddle was found near the free path's top, so it has no value there.", "r²SCAN+rVV10": 32.7, "LDA": 27.0, "HSE06": 28.8}, {"member": "Gd", "note": "Its own record lists a doubt. In r²SCAN and PBEsol no saddle was found near the free path's top, so it has no value there.", "r²SCAN+rVV10": 32.7, "LDA": 27.2, "HSE06": 28.8}, {"member": "Ga", "note": "Its own record lists a doubt. On the free path HSE06 has only a point at the r²SCAN+rVV10 top, and is much lower there. Its own top may lie elsewhere on that path and be higher.", "r²SCAN+rVV10": 22.3, "r²SCAN": 18.3, "PBEsol": 20.4, "LDA": 22.7, "HSE06": 15.0}, {"member": "Sc", "note": "Its own record lists a doubt. In r²SCAN and PBEsol no saddle was found near the free path's top, so it has no value there.", "r²SCAN+rVV10": 30.9, "LDA": 24.7, "HSE06": 26.8}], "agreement": {"margin": 2.0, "all methods": {"on_each_member's_sign": {"agree": 5, "disagree": 0}, "on_each_pair's_order": {"agree": 4, "disagree": 0, "too_close_to_tell": 6}}, "LDA against r²SCAN+rVV10": {"on_each_member's_sign": {"agree": 5, "disagree": 0}, "on_each_pair's_order": {"agree": 4, "disagree": 0, "too_close_to_tell": 6}, "mean_difference": -3.24, "mean_absolute_difference_as_percent_of_the_mean_size": 13.2, "mean_absolute_difference_in_changes_between_members_as_percent_of_their_mean_size": 64.8}, "HSE06 against r²SCAN+rVV10": {"on_each_member's_sign": {"agree": 5, "disagree": 0}, "on_each_pair's_order": {"agree": 6, "disagree": 0, "too_close_to_tell": 4}, "mean_difference": -5.32, "mean_absolute_difference_as_percent_of_the_mean_size": 18.9, "mean_absolute_difference_in_changes_between_members_as_percent_of_their_mean_size": 33.5}, "r²SCAN against r²SCAN+rVV10": {"on_each_member's_sign": {"agree": 2, "disagree": 0}, "on_each_pair's_order": {"agree": 0, "disagree": 0, "too_close_to_tell": 1}, "mean_difference": -4.15, "mean_absolute_difference_as_percent_of_the_mean_size": 18.5, "mean_absolute_difference_in_changes_between_members_as_percent_of_their_mean_size": null}, "PBEsol against r²SCAN+rVV10": {"on_each_member's_sign": {"agree": 2, "disagree": 0}, "on_each_pair's_order": {"agree": 0, "disagree": 0, "too_close_to_tell": 1}, "mean_difference": -1.9, "mean_absolute_difference_as_percent_of_the_mean_size": 8.5, "mean_absolute_difference_in_changes_between_members_as_percent_of_their_mean_size": null}}}, {"quantity": "the polarisation that reverses by the tetragonal structure, in μC/cm²", "methods_and_checks": ["DFT, from structures that the learned potential PET-MAD proposed. Each semilocal functional has its own relaxations, and any other method is a single point on those of r²SCAN+rVV10. The nearest checks against measurements follow, for r²SCAN+rVV10. The polarisation by the tetragonal route, against spontaneous ones inferred from Y-doped HfO2 films: 12% off on 3 values (mark 20%). This met our marks. That polarisation, against √3 times the remanent one of (111) HfO2 films with Ce, Y or Zr: 2.1 times as large on 5 values (mark 20%); the changes are 46% off; 2 of 2 go the right way. This missed our marks. A remanent value counts only the part of a film that is polar and switches."], "members": [{"member": "Al", "r²SCAN+rVV10": 47.5, "r²SCAN": 45.1, "PBEsol": 47.9, "LDA": 50.0}, {"member": "Y", "r²SCAN+rVV10": 47.4, "r²SCAN": 45.6, "PBEsol": 48.1, "LDA": 49.5}, {"member": "Gd", "r²SCAN+rVV10": 47.3, "r²SCAN": 45.4, "PBEsol": 47.9, "LDA": 49.2}, {"member": "Ga", "r²SCAN+rVV10": 47.6, "r²SCAN": 45.3, "PBEsol": 48.0, "LDA": 50.0}, {"member": "Sc", "r²SCAN+rVV10": 48.1, "r²SCAN": 46.2, "PBEsol": 48.7, "LDA": 50.3}], "agreement": {"margin": 0.3, "all methods": {"on_each_member's_sign": {"agree": 5, "disagree": 0}, "on_each_pair's_order": {"agree": 2, "disagree": 1, "too_close_to_tell": 7}}, "r²SCAN against r²SCAN+rVV10": {"on_each_member's_sign": {"agree": 5, "disagree": 0}, "on_each_pair's_order": {"agree": 4, "disagree": 0, "too_close_to_tell": 6}, "mean_difference": -2.06, "mean_absolute_difference_as_percent_of_the_mean_size": 4.3, "mean_absolute_difference_in_changes_between_members_as_percent_of_their_mean_size": 88.9}, "PBEsol against r²SCAN+rVV10": {"on_each_member's_sign": {"agree": 5, "disagree": 0}, "on_each_pair's_order": {"agree": 4, "disagree": 0, "too_close_to_tell": 6}, "mean_difference": 0.54, "mean_absolute_difference_as_percent_of_the_mean_size": 1.1, "mean_absolute_difference_in_changes_between_members_as_percent_of_their_mean_size": 44.4}, "LDA against r²SCAN+rVV10": {"on_each_member's_sign": {"agree": 5, "disagree": 0}, "on_each_pair's_order": {"agree": 2, "disagree": 0, "too_close_to_tell": 8}, "mean_difference": 2.22, "mean_absolute_difference_as_percent_of_the_mean_size": 4.7, "mean_absolute_difference_in_changes_between_members_as_percent_of_their_mean_size": 83.3}}}, {"quantity": "the polarisation that reverses across the cation planes, in μC/cm²", "methods_and_checks": ["DFT, from structures that the learned potential PET-MAD proposed. Each semilocal functional has its own relaxations, and any other method is a single point on those of r²SCAN+rVV10. The nearest checks against measurements follow, for r²SCAN+rVV10. The polarisation by the tetragonal route, against spontaneous ones inferred from Y-doped HfO2 films: 12% off on 3 values (mark 20%). This met our marks. That polarisation, against √3 times the remanent one of (111) HfO2 films with Ce, Y or Zr: 2.1 times as large on 5 values (mark 20%); the changes are 46% off; 2 of 2 go the right way. This missed our marks. A remanent value counts only the part of a film that is polar and switches."], "members": [{"member": "Al", "r²SCAN+rVV10": 66.6, "r²SCAN": 68.1, "PBEsol": 66.9, "LDA": 67.0}, {"member": "Y", "r²SCAN+rVV10": 65.3, "r²SCAN": 66.7, "PBEsol": 65.4, "LDA": 65.4}, {"member": "Gd", "r²SCAN+rVV10": 65.0, "r²SCAN": 66.6, "PBEsol": 65.4, "LDA": 65.3}, {"member": "Ga", "r²SCAN+rVV10": 66.1, "r²SCAN": 67.8, "PBEsol": 66.4, "LDA": 66.2}, {"member": "Sc", "r²SCAN+rVV10": 65.3, "r²SCAN": 66.7, "PBEsol": 65.4, "LDA": 65.4}], "agreement": {"margin": 0.3, "all methods": {"on_each_member's_sign": {"agree": 5, "disagree": 0}, "on_each_pair's_order": {"agree": 6, "disagree": 0, "too_close_to_tell": 4}}, "r²SCAN against r²SCAN+rVV10": {"on_each_member's_sign": {"agree": 5, "disagree": 0}, "on_each_pair's_order": {"agree": 6, "disagree": 0, "too_close_to_tell": 4}, "mean_difference": 1.52, "mean_absolute_difference_as_percent_of_the_mean_size": 2.3, "mean_absolute_difference_in_changes_between_members_as_percent_of_their_mean_size": 20.0}, "PBEsol against r²SCAN+rVV10": {"on_each_member's_sign": {"agree": 5, "disagree": 0}, "on_each_pair's_order": {"agree": 7, "disagree": 0, "too_close_to_tell": 3}, "mean_difference": 0.24, "mean_absolute_difference_as_percent_of_the_mean_size": 0.4, "mean_absolute_difference_in_changes_between_members_as_percent_of_their_mean_size": 20.0}, "LDA against r²SCAN+rVV10": {"on_each_member's_sign": {"agree": 5, "disagree": 0}, "on_each_pair's_order": {"agree": 7, "disagree": 0, "too_close_to_tell": 3}, "mean_difference": 0.2, "mean_absolute_difference_as_percent_of_the_mean_size": 0.3, "mean_absolute_difference_in_changes_between_members_as_percent_of_their_mean_size": 20.0}}}]}